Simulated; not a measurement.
{"material": "amorphous Hf₄₂Ti₃₅La₁₈Si₅ oxide", "nominal_atomic_percent": {"Hf": 14.43, "La": 6.19, "O": 65.64, "Si": 1.72, "Ti": 12.03}, "how_its_cells_were_made": "The learned potential PET-MAD-S 1.6 cooled 6 melts of about 99 atoms (starting temperature 3700 to 4400 K) at 82 to 98 K/ps, with its pressure corrected to DFT's, to 45% of their starting temperature, and then to 300 K in a few ps. VASP, in r²SCAN+rVV10 without spin, then relaxed each glass's atoms and volume at 0 K. Springs kept the hot anions from pairing. So fast a quench leaves more disorder than a real glass has, and the composition may really crystallise or unmix.", "cell": "Number 1 of 6. One cell's values scatter about the glass's.", "atoms_in_the_cell": {"Hf": 14, "La": 6, "O": 65, "Si": 2, "Ti": 12}, "structure": {"method": "A learned potential's quench, last relaxed in r²SCAN+rVV10 by our DFT code.", "cubic_cell_side_angstrom": 10.763, "positions_angstrom": {"Hf": [[6.72, 6.48, 2.28], [8.88, 4.26, 10.59], [3.27, 5.2, 5.32], [1.48, 8.35, 3.92], [1.88, 10.75, 6.73], [6.53, 6.8, 5.73], [6.44, 5.8, 9.1], [9.47, 4.11, 3.18], [9.19, 1.32, 1.15], [6.38, 3.79, 4.45], [0.35, 6.15, 9.03], [1.48, 3.35, 0.46], [0.1, 6.19, 5.72], [1.26, 0.85, 3.5]], "La": [[9.1, 8.96, 6.75], [1.07, 9.63, 0.31], [4.63, 8.87, 8.89], [6.42, 1.85, 8.45], [8.66, 9.27, 3.03], [10.05, 1.12, 8.65]], "O": [[10.39, 4.84, 7.5], [5.88, 8.72, 5.94], [2.61, 1.32, 5.16], [0.04, 4.24, 9.96], [4.76, 6.98, 1.82], [5.12, 5.8, 4.76], [7.65, 4.14, 8.59], [2.35, 10.41, 8.77], [8.46, 6.53, 6.53], [8.07, 2.65, 4.16], [2.69, 3.34, 9.35], [7.95, 7.79, 1.35], [0.11, 10.18, 7.32], [9.63, 4.55, 5.22], [9.85, 10.69, 10.7], [4.71, 4.98, 9.51], [6.28, 2.12, 5.92], [0.15, 5.67, 3.4], [3.76, 8.64, 4.06], [9.19, 2.62, 6.71], [5.47, 4.5, 2.58], [2.27, 7.26, 2.3], [6.88, 5.12, 0.4], [6.03, 10.56, 9.81], [10.49, 3.01, 1.57], [10.36, 7.94, 4.84], [5.64, 6.78, 7.58], [8.57, 10.62, 4.93], [2.93, 4.81, 3.31], [7.09, 7.64, 3.86], [0.01, 8.28, 2.33], [1.43, 4.44, 5.72], [10.71, 7.44, 10.6], [3.88, 0.92, 10.68], [3.78, 4.41, 7.11], [2.25, 2.17, 2.29], [7.96, 0.53, 7.38], [4.06, 1.36, 7.57], [5.28, 2.04, 2.24], [2.22, 9.94, 2.41], [0.18, 7.31, 7.45], [9.46, 5.44, 1.42], [7.5, 0.36, 1.54], [8.73, 2.28, 10.12], [3.48, 9.41, 6.57], [4.94, 0.12, 4.91], [6.9, 4.66, 6.13], [6.03, 2.33, 10.62], [8.76, 6.13, 9.49], [5.17, 9.89, 1.82], [8.02, 3.19, 1.62], [4.33, 3.22, 4.62], [7.71, 5.14, 3.48], [8.76, 8.99, 9.03], [6.54, 7.62, 9.91], [2.31, 5.9, 8.79], [1.24, 1.52, 10.35], [0.11, 2.37, 4.35], [10.37, 0.33, 2.52], [1.59, 5.43, 0.87], [2.06, 6.85, 5.23], [3.35, 8.67, 0.14], [1.17, 10.09, 4.86], [3.52, 3.94, 1.03], [1.07, 1.9, 7.2]], "Si": [[4.53, 9.35, 5.3], [3.36, 4.67, 8.65]], "Ti": [[8.42, 7.82, 10.24], [0.23, 6.51, 1.73], [3.81, 8.77, 1.92], [4.34, 1.61, 5.73], [8.62, 4.62, 6.95], [0.24, 3.09, 6.01], [6.27, 3.47, 1.21], [2.88, 1.34, 9.36], [3.28, 5.74, 1.81], [3.81, 3.06, 2.67], [5.78, 0.49, 0.72], [8.06, 1.4, 5.66]]}}, "density": {"method": "The volume that VASP's r²SCAN+rVV10 gave after the learned potential's quench.", "known_error": "It was 4% from the measured density (root mean square) in 45 oxide glasses and dense films.", "g_per_cm3": 6.66}, "thermal_conductivity": {"method": "Calculated by the harmonic theory of Allen and Feldman, in r²SCAN+rVV10 without spin, by our plane-wave PAW DFT code. That relaxed the cell's atoms again at its volume, to 0.003 eV/Å, and found its force constants by perturbation theory, at 500 eV and Γ. They were interpolated to 4×4×4 wavevectors, with the long-ranged forces of the Born charges. A mode's diffusivity sums its couplings to the others by the heat flux, and we gave that sum's delta function a Gaussian's standard deviation of 1.2 meV, which is four spacings of the lower half of the modes. The modes have Bose–Einstein statistics, and the structure is frozen at every temperature. Anharmonicity, the long free paths of sound waves, any electrons' heat and a film's interfaces are left out.", "known_error": "It usually reads low, and it failed its check on films. For about 55 bulk oxide glasses at room temperature, it gave a median 0.8 of the measured value, and 0.65 to 1.1 for eight in ten. About a quarter of those were measured as diffusivities, which we multiplied by our own heat capacities. For 19 oxide and nitride films the median was 0.8 too, but that range was 0.5 to 1.6, and it predicted the changes between one laboratory's films no better than assuming none. In–Zn and In–Ga–Zn oxides read 0.45 to 0.75, and no oxide of Hf or Zr could be checked. Other temperatures are nearly unchecked, and the cold values can be much lower still, as Si₃N₄'s was at 100 K.", "cautions": ["Some of these results are doubtful; see the notes after them."], "at_300_k_w_per_m_k": 0.795, "along_x_y_and_z_at_300_k_w_per_m_k": [0.791, 0.789, 0.805], "by_temperature_w_per_m_k": {"100 K": 0.378, "150 K": 0.53, "200 K": 0.647, "250 K": 0.733, "300 K": 0.795, "400 K": 0.874, "500 K": 0.918, "600 K": 0.945}, "notes_on_the_results": {"cautions": ["In this cell, some interpolated modes away from Γ are imaginary, and are left out."]}}, "dielectric_response": {"method": "Perturbation theory in r²SCAN+rVV10 by our DFT code, on a shifted 2×2×2 mesh, with the ions' part from the harmonic modes at Γ. One soft mode can dominate that part in a cell.", "known_error": "These weren't themselves checked against measurements. In 356 oxide cells both constants were a median 2% above those of a method in VASP, whose static constant erred by about 25% against measured oxides. That one was 1.6 to 1.8 times too high for five of nine films with much La or Zr, and only 0.4 to 0.6 of the four highest measured constants, those of Nb₂O₅, SrTa₂O₆, LaLuO₃ and a bismuth borate.", "electronic_dielectric_constant": 4.51, "static_dielectric_constant": 23.1, "mean_born_charges_e": {"Hf": 5.03, "La": 4.45, "O": -2.48, "Si": 3.77, "Ti": 4.72}}, "run_times": ["r²SCAN+rVV10 relaxation, perturbation theory with a field and Allen–Feldman sums in our DFT code (99 atoms): 823 s on 16 vCPUs (AMD EPYC)."]}